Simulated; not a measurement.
{"formula": "CaWO4", "space_group": "I4_1/a", "property": "core-level shift in X-ray photoemission", "of": {"line": "Ca 2p", "reference": "calcium, in space group 225"}, "method": {"name": "r²SCAN without spin–orbit coupling, with a core electron taken out of one atom in a supercell of 72 atoms, and the valence electrons relaxed (ΔSCF). Our own script subtracts the reference crystal's result", "program": "VASP 6.6.1, with our DFT code and pydefect 0.10.1 for a charged supercell's images", "known_error": "In our tests on 16 lines of oxides with a gap, 11 shifts were 0.4 to 1.5 eV above the measured ones, by 1.1 on average, and the others, which were Ti's and those of the narrow-gap Bi₂O₂Se, were up to 0.8 below them."}, "notes": ["The hole leaves the supercell charged. The screening part includes a correction of +0.58 eV for its periodic images, with the electrons' permittivity of 3.6 that our DFT code gives in r²SCAN.", "Counted from the valence band's top, as the known error's measurements of such crystals are too, a shift tells as much of that top as of the atom's charge. Counted from the Fermi level, as most spectra are, the line would lie higher by up to that top's real distance from the conduction band. The top is r²SCAN's, whose error differs between kinds of state, so a small shift between two crystals with unlike tops may be the functional's.", "A positive shift is a higher binding energy than the reference's. The initial-state part is from the level's depth in the ground state, and the screening part is positive where the hole is screened less well than in the reference. Satellites, vibrations and surfaces are left out.", "The level's depth is from the crystal's own cell, and the screening part from two runs of the supercell with the same settings, with the hole and without. There the hole's atom is a species of its own, and the others may have softer PAW files.", "The reference was calculated at its measured structure.", "The remaining notes are on the crystal's structure and ground state.", "In a wide-gap oxide of Ti, V, Nb, Ta, Mo or W, the gap in r²SCAN is typically 0 to 15% below the measured edge of absorption, by our tests."], "values": {"binding_energy_from_the_valence_band_top_eV": 344.12, "binding_energy_shift_eV": -2.08, "initial_state_part_eV": -4.94, "screening_part_eV": 2.86, "counted_from": "the valence band's top", "reference_counted_from": "the Fermi level"}, "structure": {"origin_choice": 2, "cell": {"a": 5.243, "c": 11.341}, "sites": [["Ca", "4a", 0, 0.25, 0.125], ["W", "4b", 0, 0.25, 0.625], ["O", "16f", 0.1535, 0.0087, 0.711]], "relaxed_in": "r²SCAN", "starting_structure": "a calculated one from the Materials Project"}, "ground_state": {"method": "r²SCAN", "program": "our DFT code", "energy_above_hull_meV_per_atom": 0, "magnetic_order": "none"}, "notes_on_the_results": {"notes": ["The remaining notes are on the crystal's structure and ground state.", "The crystal's relaxation began in space group C2/c with 12 atoms in the primitive cell, and ended within 0.03 Å of the higher symmetry of space group I4_1/a.", "An estimate puts this formula's other structure higher. It rests on a stored DFT result in our DFT code's r²SCAN+rVV10, shifted by a fit to the scale of our DFT code's r²SCAN. Only the shift depends on a structure that a learned potential relaxed."]}, "run_times": {"this_property": ["Our DFT code, r²SCAN DFPT permittivity and Born charges with their ground state (12 atoms, 60 k-points, 60-point k-mesh for the density and further k-points of its own for the field's response): 8 s on 16 vCPUs (Intel Xeon).", "pydefect, image-charge correction: 2 s on 4 vCPUs (AMD EPYC).", "Its runs, timed or not, include those on its reference."]}}